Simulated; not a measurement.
{"formula": "NiAuBi", "space_group": "F-43m", "property": "optical response and colour of a metal", "method": {"name": "r²SCAN", "program": "dft", "known_error": "In our tests on 21 metals, its reflectance near 633 nm missed the measured one by 4 percentage points in the median, but by 19 to 28 in copper, TiN and AuAl₂, and in an earlier test by 38 in VN."}, "notes": ["The spectrum is that of independent particles, without local fields or spin–orbit coupling. The free electrons' damping isn't calculated, but taken as 0.1 eV. The transitions between bands are smeared by 0.1 eV, and their lifetimes, which would smooth peaks and dips, are left out.", "A reflectance is a flat surface's at normal incidence, and the colour is that of its mirror reflection in daylight. They and ε are means over polarisations. The film is free-standing and has that mean ε, and the sunlight is AM1.5G. The sphere is far smaller than the wavelength, and a value for a range is a mean over photon energy. The dip is the lowest clear local minimum from 390 to 750 nm, and its place is only rough.", "r²SCAN puts the filled d bands of Au too high, so any transitions from them begin too low, in a true metal by some tenths of an eV.", "The lowest plasmon is taken as the first energy at which ε₁ rises through zero with an ε₂ under 2, or under 5 if that zero is sharp. The strongest peak of energy loss can lie far higher. Over 8 eV ε₁ often grazes zero, so the plasmon can be many eV wide, and another zero could have counted. Its energy hasn't been tested against measurement."], "structure": {"cell": {"a": 6.193}, "sites": [["Ni", "4a", 0, 0, 0], ["Au", "4c", 0.25, 0.25, 0.25], ["Bi", "4d", 0.75, 0.75, 0.75]], "relaxed_in": "r²SCAN", "starting_structure": "a calculated one from the Alexandria database"}, "values": {"unscreened_plasma_energy_of_free_electrons_eV": 6.27, "lowest_plasmon_eV": 12.98, "interband_onset_eV": null, "reflectance_percent": {"450 nm": 55, "550 nm": 66, "633 nm": 62, "650 nm": 62}, "permittivity_at_633_nm": {"ε1": -5.0, "ε2": 28}, "dip_in_reflectance": {"wavelength_nm": 740, "reflectance_percent": 61}, "interband_ε2": {"0.5 eV": 38, "0.75 eV": 45, "1 eV": 25, "1.25 eV": 22, "1.5 eV": 26, "2 eV": 28, "3 eV": 14, "5 eV": 6.0}, "plasmonic_quality_−ε1/ε2_at_633_nm": 0.18, "colour_CIELAB": {"L*": 84, "a*": -4, "b*": 7, "C*": 8}, "sunlight_absorbed_by_an_opaque_piece_percent": 34, "daylight_through_a_10_nm_film_percent": 19, "absorption_of_a_small_sphere_in_water_um2_per_um3": {"400 to 700 nm": 15, "700 to 1350 nm": 5.0}, "mean_interband_ε2_from_800_to_2500_nm": 31}, "ground_state": {"method": "r²SCAN", "program": "dft", "energy_above_hull_meV_per_atom": 68, "magnetic_order": "none"}, "notes_on_the_results": {"notes": ["The mean ε₁ first rises through zero at 9.33 eV, but with an ε₂ of 2.1 that is too damped to count as a plasmon. With such a loss a zero counts only if its width is under a fifth of its energy, and this one's width is more than that energy. The lowest zero that is sharp, or has little loss, is the plasmon at 12.98 eV.", "Up to 8 eV, the mean ε₂ of the transitions between bands has local peaks of 48 at 0.7 eV and 27 at 1.9 eV. It is already over 1 at 0.3 eV, the lowest energy that is looked at, so no onset is given. A clear window, in which it stays under 1 just above the plasmon, is looked for only where the plasmon lies under 5 eV.", "The absorption of a small sphere of it in water has no strong, clear peak between 0.5 and 5 eV, but rises to 88 μm² per μm³ by 5 eV. The sphere's plasmon needs ε₁ near −3.5 and a small ε₂."]}, "run_times": {"this_property": ["r²SCAN single point with independent-particle optics (3 atoms, 1,024 k-points, 50 bands, k·p interpolation between the k-points): 25 s on 4 vCPUs (AMD EPYC)."]}}